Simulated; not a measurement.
{"step": "Si• + NH₃ → Si–NH₂ + H", "site": "a dangling bond on Si, backed by two Si and one Ge (a centre of the Pb family)", "place": "0.9 Å into the Si₀.₇₅Ge₀.₂₅ from interface 1, strained Si₀.₇₅Ge₀.₂₅(001) under SiO₂", "stack": "SiO₂ on strained Si₀.₇₅Ge₀.₂₅(001)", "series": ["a molecule that passivates one dangling bond and frees an H atom (at H106, a dangling bond on Si, backed by two Si and one Ge (a centre of the Pb family)) in a stack of SiO₂ on strained Si₀.₇₅Ge₀.₂₅(001), by the molecule", "the step X• + NH₃ → X–NH₂ + H (X is the site's own atom), at the dangling bonds in a stack of SiO₂ on strained Si₀.₇₅Ge₀.₂₅(001)", "X• + NH₃ → X–NH₂ + H (X is the site's own atom), at the dangling bond that H106 leaves in a stack of SiO₂ on Si(001) (model 3), and in stacks of the same bonding, by the channel's share of Ge"], "model": "The clean cell has 208 atoms and is 10.9 × 10.9 Å in the plane. It repeats 18 Å of Si₀.₇₅Ge₀.₂₅ and 12 Å of amorphous SiO₂, with no vacuum. In the plane the Si₀.₇₅Ge₀.₂₅ has r²SCAN's lattice constant of Si (a = 5.444 Å). The alloy is ordered, but its atoms that bond to the film's anions are all Si, and so are those that bear H. Its band edges are those of a 16-atom cell of another order, which in r²SCAN lay within 0.06 eV (about 10% of the gap) of the mean of six random 64-atom ones. The film is one small, fully bonded network of about 2.2 g/cm³, which stands in for the glass. The channel's atoms with one, two and three bonds to O number 2, 5 and 2 at interface 1, and 2, 5 and 0 at interface 2. The cell has the bonds of a model of SiO₂ on Si(001). That is one of 48 networks that were annealed by switching bonds under a model of springs, with six H atoms on chosen sorts of site. The learned potential PET-MAD relaxed the lowest, and r²SCAN chose among eight for a low energy, a clean gap, a small field in the channel and a usual density. The cell was aged until 47 anneals and pushes with PET-MAD proposed nothing that r²SCAN put 0.01 eV lower. r²SCAN then relaxed its atoms and its period. A real interface has many local structures, and this is only one. The disorder of so small a cell leaves a built-in field of about 0.5 V/nm in the film, in HSE06, which shifts its levels with depth. The alloy's order has two planes of pure Si and two of half Ge in turn, which a trend with depth will follow. The three planes beside interface 2 have no Ge.", "method": "Plane-wave PAW DFT in our DFT code, with waves that fade out about a cutoff of 510 eV and end at 561, the one k-point (¼, ¼, ¼) and 0.01 eV of Gaussian smearing. A model of springs sketched routes for this step, with its possible partners and the sides from which they meet. PET-MAD and another learned potential followed those, and proposed 8 routes. The meta-GGA r²SCAN took a single point at each one's top, and relaxed the ends of each, with all atoms free in a fixed lattice. It ran a climbing-image nudged elastic band of five inner images on 3 of them, and the one with about the lowest top is given, with a preference for the named bonds and for low ends. The screened hybrid HSE06 then relaxed that route's ends and band again. The values in the double range-separated hybrid HISS and the long-range corrected hybrid LC-ωPBE are single points on HSE06's structures. The values in r²SCAN+rVV10 and the GGA RPBE are single points on r²SCAN's structures. The periodic images of each stage's fitted dipole are removed by this study's own model of layered dielectrics. Every functional's start, top and end were solved with a search for lower electronic states. This is one step at one site of one model, and another mechanism can be lower. The energies have no vibrations, tunnelling or temperature.", "known_errors": "Against 10 measured activation energies of H₂'s reaction with dangling bonds and of the H's loss, with zero-point terms, HSE06 was 0.35 eV off on average (16% of their size). That missed our marks, but beat predicting no change between like cases. The others' mean misses were: HISS 0.36 eV (17%), r²SCAN 0.39 eV (18%). At the Si and Ge of a channel, its barriers counted from H₂ in the gas were on average 0.33 eV too low (21%), and its energies to free an H atom 0.48 eV too high (18%). Some of the measured barriers count from H₂ dissolved in the oxide, which could move that first error by 0.1 eV (6%) either way. Those are all in Si, SiGe, SiC or SiO₂, and no other material's, passivant's or step's energy was checked. In 162 cases drawn at random, a wider search from another seed found a top over 0.1 eV lower in r²SCAN for 11, by up to 1.05 eV (65% of its barrier). In 124 cases, VASP's r²SCAN barrier on the same structures differed by 0.01 eV on average (0.9%). A site alone was relaxed once from the clean stack's structure, with no search for lower forms. ", "notes": ["In HSE06 and r²SCAN the step between the relaxed ends differs from its name, as Si100–N209 is bonded at both ends.", "In HSE06 and r²SCAN the H that is given off ends bonded to Si90, and not as a free atom.", "In HSE06 and r²SCAN an atom over 5 Å away moves by over 0.4 Å between the ends, so the energies may include a change in the stack itself.", "In r²SCAN another route's end, with the products placed otherwise, lies 0.08 eV under this one's, so the barrier from there is that much higher.", "In HSE06, HISS, r²SCAN, r²SCAN+rVV10 and RPBE the start has an electron in the stack's own bands, or on atoms further from the site. Its energy then may depend on this thin cell, so no barrier or reaction energy uses it.", "In LC-ωPBE the start has spin or a change of bonds elsewhere in the stack. Its energy then depends on this thin cell, so no barrier or reaction energy uses it."], "conventions": "The reaction energy is the end's less the start's. Each is this route's own local minimum, with the reactants or the products side by side, and their lowest form can lie well under it. Atoms keep their numbers in the clean stack, but for added ones and the site's own H, which follow those, and z runs across the layers. Each near atom is given in one periodic image, so a bond may cross the cell's edge. An IAO charge is an atom's charge in our DFT code's intrinsic atomic orbitals.", "bonds_in_HSE06": {"broken": ["Si82–Si90", "N209–H212"], "formed": ["Si90–H212"]}, "reverse_barrier_eV": {"HSE06": 0.59, "HISS": 0.78, "LC-ωPBE": 0.81, "r²SCAN": 0.55, "r²SCAN+rVV10": 0.53, "RPBE": 0.4}, "eV over the neutral dangling bond alone and NH₃ in the gas": {"top": {"HSE06": 0.86, "HISS": 0.93, "LC-ωPBE": 0.96, "r²SCAN": 0.62, "r²SCAN+rVV10": 0.38, "RPBE": 1.22}, "end": {"HSE06": 0.27, "HISS": 0.15, "LC-ωPBE": 0.15, "r²SCAN": 0.07, "r²SCAN+rVV10": -0.15, "RPBE": 0.82}}, "paths": {"HSE06": {"distance_along_it_angstrom": [0.0, 1.12, 2.19, 2.51, 3.33, 4.62, 4.82], "uncorrected_energy_eV": [0.0, 0.04, 0.21, 0.33, 1.37, 0.79, 0.78], "lengths_angstrom": {"Si82–Si90": [2.37, 2.37, 2.4, 2.43, 2.53, 3.17, 3.22], "Si90–H212": [3.4, 2.95, 2.6, 2.5, 1.71, 1.48, 1.48], "Si100–N209": [1.89, 1.9, 1.9, 1.9, 1.78, 1.71, 1.71], "N209–H212": [1.04, 1.03, 1.02, 1.02, 1.55, 2.83, 2.88]}}, "r²SCAN": {"distance_along_it_angstrom": [0.0, 0.83, 1.59, 2.59, 3.28, 4.14, 4.94], "uncorrected_energy_eV": [0.0, 0.04, 0.05, 0.38, 1.25, 0.82, 0.7], "lengths_angstrom": {"Si82–Si90": [2.38, 2.38, 2.38, 2.44, 2.52, 2.96, 3.24], "Si90–H212": [3.39, 3.03, 2.78, 2.44, 1.73, 1.48, 1.48], "Si100–N209": [1.9, 1.91, 1.91, 1.9, 1.79, 1.71, 1.71], "N209–H212": [1.04, 1.02, 1.03, 1.03, 1.51, 2.51, 2.91]}}}, "hydrogen's_vibrations_in_r²SCAN": {"moving_atoms_with_all_others_held": ["H212"], "harmonic_modes_per_cm": {"start": [1209, 1294, 2977], "top": ["757i", 840, 1189], "end": [536, 696, 2154]}, "zero_point_energy_to_add_eV": {"barrier": {"H": -0.214, "D": -0.151}, "reverse_barrier": {"H": -0.084, "D": -0.06}, "reaction_energy": {"H": -0.13, "D": -0.092}}}, "rates": {"about": "Estimates as (kT/h) exp(−barrier/kT), with any zero-point term above, and with no entropy or tunnelling. They are for atoms that already lie as at that end, so the supply of a reactant isn't in them. A barrier under 0.15 eV has none, nor has a path with no top between its ends, or an end that is held or that lies over a dip. The isotope ratio is from the harmonic partition functions of the modes above. An error of 0.1 eV is a factor of 18 at 125 °C, and of 6 at 400 °C.", "reverse at 125 °C": {"log10_per_second": {"HSE06": 6.5, "HISS": 4.1, "LC-ωPBE": 3.7, "r²SCAN": 7.0, "r²SCAN+rVV10": 7.3, "RPBE": 8.9}, "spread_in_decades": 5.2, "rate_over_that_with_D_for_every_moving_H": 2.3}, "reverse at 400 °C": {"log10_per_second": {"HSE06": 9.4, "HISS": 7.9, "LC-ωPBE": 7.7, "r²SCAN": 9.7, "r²SCAN+rVV10": 9.8, "RPBE": 10.8}, "spread_in_decades": 3.1, "rate_over_that_with_D_for_every_moving_H": 1.8}}, "electrons_in_HSE06": {"gap of Si₀.₇₅Ge₀.₂₅, eV": 0.91, "start": {"iao_charges": {"N209": -0.69, "H210": 0.35, "H211": 0.36, "H212": 0.33, "Si100": 0.29}, "hirshfeld_spins": {"Si89": 0.03, "Si77": 0.03, "Si78": 0.03, "Si75": 0.02}}, "top": {"iao_charges": {"N209": -0.78, "H210": 0.32, "H211": 0.33, "H212": 0.07, "Si100": 0.37}, "hirshfeld_spins": {"Si82": 0.2, "Si90": 0.16, "N209": 0.13, "H212": 0.12}, "localised orbitals over the valence edge of Si₀.₇₅Ge₀.₂₅": [{"eV": 0.03, "spin": "up", "filling": 1.0, "largest_shares": {"Si82": 0.18, "H212": 0.13, "Si90": 0.1, "N209": 0.08}}]}, "end": {"iao_charges": {"N209": -0.92, "H210": 0.3, "H211": 0.32, "H212": -0.12, "Si100": 0.45}, "hirshfeld_spins": {"Si82": 0.45, "Si90": 0.08}, "localised orbitals over the valence edge of Si₀.₇₅Ge₀.₂₅": [{"eV": 0.07, "spin": "up", "filling": 1.0, "largest_shares": {"Si82": 0.32, "H212": 0.07, "Si77": 0.05, "Ge69": 0.05}}]}}, "ends_in_HSE06": {"start": [{"atom": "N209", "bonds_angstrom": {"H210": 1.019, "H211": 1.019, "H212": 1.037, "Si100": 1.891}, "bond_angles_degrees": [106.9, 107.1, 107.7, 109.4, 112.1, 113.3]}, {"atom": "H210", "bonds_angstrom": {"N209": 1.019}}, {"atom": "H211", "bonds_angstrom": {"N209": 1.019}}, {"atom": "H212", "bonds_angstrom": {"N209": 1.037}}, {"atom": "Si100", "bonds_angstrom": {"N209": 1.891, "Si105": 2.302, "Si92": 2.314, "Ge93": 2.393}, "bond_angles_degrees": [101.9, 103.5, 107.2, 108.8, 114.9, 119.6]}], "end": [{"atom": "N209", "bonds_angstrom": {"H210": 1.007, "H211": 1.009, "Si100": 1.71}, "bond_angles_degrees": [111.3, 119.8, 120.5]}, {"atom": "H210", "bonds_angstrom": {"N209": 1.007}}, {"atom": "H211", "bonds_angstrom": {"N209": 1.009}}, {"atom": "H212", "bonds_angstrom": {"Si90": 1.478}}, {"atom": "Si100", "bonds_angstrom": {"N209": 1.71, "Si105": 2.308, "Si92": 2.328, "Ge93": 2.427}, "bond_angles_degrees": [101.0, 105.6, 107.8, 110.5, 115.2, 116.7]}]}, "near_atoms_in_HSE06_angstrom": {"start": {"H212": [-1.11, -1.21, 0.59], "N209": [-0.41, -1.66, 1.21], "Si90": [-0.32, 1.71, -0.96], "H210": [-0.93, -2.23, 1.88], "H211": [0.06, -0.93, 1.74], "O108": [-1.04, 1.33, 0.54], "O107": [-2.29, -0.47, -0.44], "Si82": [0.84, 0.16, -2.33], "Si100": [0.77, -2.7, 0.15], "Ge93": [2.26, -1.23, -1.01], "Si97": [-2.58, 0.79, 0.56], "Si98": [0.88, 3.32, 0.19], "O197": [-3.03, 0.08, 1.94], "Si89": [-3.35, -1.43, -1.3], "Si81": [-1.77, 2.78, -2.49], "Si83": [-1.9, -2.71, -2.56], "Si92": [-0.53, -4.04, -1.21], "O172": [1.31, -0.48, 4.09], "O174": [2.59, -2.31, 2.58], "Si105": [2.11, -3.67, 1.75], "O157": [-0.09, 1.68, 4.39], "Si127": [1.38, 1.07, 4.59], "Si138": [-3.32, 0.03, 3.52], "Si135": [2.31, -1.75, 4.08], "O192": [-2.64, -1.36, 4.04], "O196": [-4.23, -3.22, 1.5], "Si99": [-1.52, 5.28, 0.23], "O200": [1.48, -4.65, 2.91], "O190": [-2.21, -4.92, 1.54], "Si131": [-3.58, -4.49, 2.27], "O204": [-3.15, -3.99, 3.75]}, "top, those over 0.1 Å from the start": {"H212": [0.0, 0.0, 0.0], "N209": [-0.13, -1.21, 0.95], "Si90": [-0.36, 1.54, -0.65], "H210": [-1.13, -1.3, 1.04], "H211": [0.26, -0.88, 1.82], "O108": [-1.36, 1.68, 0.76], "O107": [-2.41, -0.22, -0.45], "Si100": [0.78, -2.54, 0.17], "Ge93": [2.34, -1.25, -1.08], "Si97": [-2.78, 0.93, 0.66], "O197": [-3.25, 0.05, 1.94], "Si89": [-3.32, -1.33, -1.26], "Si81": [-1.67, 2.68, -2.39]}, "end, those over 0.1 Å from the start": {"H212": [0.11, 0.48, -0.61], "Si90": [-0.52, 1.81, -0.47], "H210": [-1.14, -1.11, 0.82], "H211": [-0.11, -1.23, 2.12], "O108": [-1.47, 1.74, 0.91], "O107": [-2.41, -0.17, -0.39], "Si82": [1.06, 0.02, -2.62], "Si100": [0.68, -2.55, 0.29], "Si97": [-2.87, 0.95, 0.71], "Si98": [0.88, 3.43, 0.35], "O197": [-3.38, 0.09, 1.97], "Si89": [-3.3, -1.3, -1.22], "Si81": [-1.67, 2.71, -2.4], "Si83": [-1.85, -2.62, -2.5], "Si92": [-0.48, -3.95, -1.17], "O172": [1.25, -0.53, 4.17], "Si138": [-3.46, 0.06, 3.57], "O192": [-2.73, -1.29, 4.1], "O196": [-4.3, -3.15, 1.56], "Si99": [-1.5, 5.39, 0.25]}}, "other_routes_in_r²SCAN": ["Its top lies 0.07 eV over the given one's, and in it Si100–N209 doesn't change as named.", "Its top lies 0.16 eV over the given one's, and in it Si100–N209 doesn't change as named."], "run_times": ["r²SCAN relaxation in our DFT code (208 atoms): 37 s on 16 vCPUs (AMD EPYC).", "r²SCAN single point with a search for lower states in our DFT code, 5 runs (207 to 211 atoms): 97 to 301 s each on 16 vCPUs (AMD EPYC, Intel Xeon).", "sketches of the reaction's routes from a model of springs: 4 s on 2 vCPUs (AMD EPYC).", "searches for saddles and their ends with a learned potential, and not DFT (211 atoms): 161 s on one shared H100.", "r²SCAN single point in our DFT code, 8 runs (211 atoms): 47 to 184 s each on 16 vCPUs (AMD EPYC, AMD EPYC 9755, Intel Xeon, Intel Xeon 6975P-C, Intel Xeon Platinum 8259CL, Intel Xeon Platinum 8375C).", "r²SCAN relaxation of a reaction's end in our DFT code, 17 runs (207 to 211 atoms): 114 to 884 s each on 16 vCPUs (AMD EPYC, AMD EPYC 9755, Intel Xeon, Intel Xeon Platinum 8175M).", "search of the reaction's routes with the learned potential PET-MAD (211 atoms): 989 s on 16 vCPUs (AMD EPYC).", "r²SCAN elastic band in our DFT code, 3 runs (211 atoms): 1,627 to 4,742 s each on 16 vCPUs (AMD EPYC, AMD EPYC 9755, Intel Xeon Platinum 8488C).", "HSE06 relaxation in our DFT code (208 atoms): 221 s on 16 vCPUs (AMD EPYC).", "HSE06 single point with a search for lower states in our DFT code, 5 runs (207 to 211 atoms): 31 to 37 s each on one H100.", "HSE06 relaxation of a reaction's end in our DFT code, 2 runs (211 atoms): 21 to 22 s each on one H100.", "HSE06 elastic band in our DFT code (211 atoms): 204 s on one H100.", "HSE06 relaxation of a reaction's end in our DFT code (207 atoms): 16 s on one H200.", "HISS single point with a search for lower states in our DFT code, 3 runs (211 atoms): 44 to 49 s each on one H100.", "HISS single point with a search for lower states in our DFT code, 2 runs (207 to 208 atoms): 46 to 58 s each on one H200.", "RPBE single point with a search for lower states in our DFT code, 5 runs (207 to 211 atoms): 51 to 134 s each on 16 vCPUs (AMD EPYC, Intel Xeon).", "r²SCAN+rVV10 single point with a search for lower states in our DFT code, 5 runs (207 to 211 atoms): 75 to 1,231 s each on 16 vCPUs (AMD EPYC, Intel Xeon).", "LC-ωPBE single point with a search for lower states in our DFT code, 4 runs (207 to 211 atoms): 62 to 89 s each on one H100.", "LC-ωPBE single point with a search for lower states in our DFT code (208 atoms): 63 s on one H200.", "r²SCAN displacements of hydrogen in our DFT code, 3 runs (211 atoms): 210 to 906 s each on 16 vCPUs (AMD EPYC, Intel Xeon)."]}